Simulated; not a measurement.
{"formula": "Mg4IrAu3", "space_group": "P4/mmm", "property": "Mössbauer parameters", "of": {"nucleus": "193Ir"}, "method": {"name": "r²SCAN", "program": "dft", "known_error": "These runs use's own PAW data, which differ from the ground state's."}, "notes": ["Spin–orbit coupling is left out, which can move the gradients at and beside Ir and Au. In our tests it moved some heavy elements' by next to nothing, and Bi's in Bi₂Se₃ by over half."], "values": {"sites": {"Ir": {"isomer_shift_mm_per_s": -0.33, "quadrupole_splitting_mm_per_s": 1.4, "Vzz_1e21_V_per_m2": 9.08, "asymmetry": 0, "Vzz_axis": "along c"}}}, "structure": {"cell": {"a": 3.209, "c": 12.993}, "sites": [["Mg", "2g", 0, 0, 0.1112], ["Mg", "2g", 0, 0, 0.37], ["Ir", "1c", 0.5, 0.5, 0], ["Au", "1d", 0.5, 0.5, 0.5], ["Au", "2h", 0.5, 0.5, 0.2401]], "relaxed_in": "r²SCAN", "starting_structure": "a calculated one from the Alexandria database"}, "ground_state": {"method": "r²SCAN", "program": "dft", "energy_above_hull_meV_per_atom": 6, "magnetic_order": "none"}, "notes_on_the_results": {"notes": ["The parameters are for atoms at rest. Velocities are for the γ ray of 73 keV. The splitting has the sign of eQVzz, for the ground level's tabulated quadrupole moment Q of +751 mb (Stone, IAEA, INDC(NDS)-0833, 2021).", "By Löwdin's projections in the DFT code, Ir's d orbitals hold 8.65 electrons, and dxy + dx²−y² − (dxz + dyz)/2 − dz² is −0.07, with z along the axis of Vzz. These counts move charge from anions to cations, so they compare only between sites with like neighbours, and to about 0.03 electron. A positive imbalance makes Vzz more positive, but uneven p orbitals, which aren't counted, often outweigh it.", "The isomer shift is against Ir metal, from the density at the nucleus by a straight line that is fitted to the measured shifts of 7 sites. So few sites make the known error itself unsure, and five of them are complex ions, which we calculated in salts of our own choice."]}, "run_times": {"this_property": ["r²SCAN single point with electric field gradients (8 atoms, 2,888 k-points): 82 s on 4 vCPUs (Intel Xeon).", "r²SCAN single point with electric field gradients on a coarser k-mesh as a check (8 atoms, 1,452 k-points): 39 s on 4 vCPUs (Intel Xeon).", "r²SCAN single point (8 atoms, 676 k-points): 19 s on 4 vCPUs (AMD EPYC).", "Together these used 9.3 vCPU-minutes."]}}